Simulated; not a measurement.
{"property": "XPS core-level shifts at a defect", "host": "bixbyite Y₂O₃", "formula": "Y2O3", "space_group": "Ia-3", "defect": "Al on a site of Y next to Si on a site of Y", "symbol": "Al_Y–Si_Y(+1)", "charge": 1, "series": ["Core-level shifts of Al in bixbyite Y₂O₃", "Core-level shifts of Si in bixbyite Y₂O₃", "Core-level shifts of the host's atoms around a guest on a site of Y next to Si on a site of Y in bixbyite Y₂O₃"], "method": "Every value is calculated by DFT, and not measured, in the plane-wave PAW program VASP 6.6.1. The cell has 160 sites, on a lattice from r²SCAN in our DFT code, with one mean-value k-point, a cutoff of 410 eV and the PAW files Al_GW, O, Si_GW and Y_sv. The start is the lowest state of this charge in an earlier search of many sites, shapes and spins, in r²SCAN and HSE06. Its relaxation is in the meta-GGA r²SCAN, as a closed shell. That state's bonds, charges and core levels are used to choose at most three atoms, within 5.5 Å of the defect. On that structure, r²SCAN, the screened hybrid HSE06 and the GGA PBEsol give each one's binding energy as the difference of two total energies (ΔSCF), without and with a whole core hole. Its electron leaves the cell, the valence electrons relax, and the atoms and the other core electrons are held. The hole has no spin, and there is no spin–orbit coupling. Such an energy holds a constant of the PAW file, so only its shift is given, from a reference in the same supercell. Our own code aligns each cell with the perfect one by its far atoms' core levels, and takes out the potential of a charged defect's images, as Kumagai and Oba's point charges (Phys. Rev. B 89, 195205) in the crystal's calculated static permittivity. Bader charges are from critic2, with the smooth valence density summed in the whole density's basins, so they can differ from all-electron ones. The warm-ups start from neutral atoms' density, which in a charged cell draws a harmless warning from VASP's mixer (BRMIX).", "definitions": "A positive shift is to a higher binding energy. It's that between two peaks of one sample, with one Fermi level, in the limit of few defects. A defect that moves the Fermi level also moves all the peaks together, which isn't counted. A charged defect's own potential is counted, with no screening by free carriers or by a nearby defect of the other sign. The initial-state part is from the Kohn–Sham core level in the ground state, and the screening part is the rest, which is negative where the electrons screen the hole better than at the reference. The final state is the one that an SCF with a closed shell reached, and there are no satellites, widths or intensities. Few atoms lie beside a dilute defect, so a shift doesn't show that its peak could be seen. A small v is a vacancy.", "lab_check": "This method missed its lab check, whose mark was a mean miss of 25%. On 36 shifts of a host's atom with one or two known bonds changed, r²SCAN's mean miss was 0.63 eV, or 56% of the measured shifts' mean size (59% in HSE06 and 52% in PBEsol). Of the 34 that were measured at 0.3 eV or more, it gave 33 the right sign and 1 almost no shift, but it gave the smaller shift of Si–H in silicon the wrong sign. All are lines of O, C, Si, Ge or As, so no metal's line was checked, and none was measured at a lone defect in a bulk crystal. They are of the same bond at a surface, at an interface or in a film, where its strain, screening and charge differ. Our shift was too large in 13 of the 14 where our defect was charged (mostly O–H), and too small in 15 of the 22 where it was neutral. On 6 shifts between two forms of a guest, mostly in heavily doped or implanted samples, r²SCAN's mean miss was 2.55 eV (89%), with every sign right. Most of that miss is from two shifts in SiO₂ between forms of opposite charge, which it made about 2.5 times too large.", "known_error": "In our tests in r²SCAN, a cell about twice as large moved 35 shifts at 16 charged defects by a mean 0.02 eV (1.5% of their mean size) and at most 0.08, and 12 shifts at 6 neutral ones by a mean 0.04 eV (6%) and at most 0.15, at a deep defect in silicon. A cutoff of 600 eV with harder PAW files for the light elements moved 20 shifts by a mean 0.01 eV (0.7%). Like atoms' core levels in the perfect cells differ by up to 0.04 eV, and mostly by under 0.01, so a shift of under 0.1 eV means little. Searching 61 defects again, with three times the random moves, found a lower state at 7 of their 183 stable charges (4%).", "notes": ["In our tests on a few gas molecules, the frozen core of this PAW file for Al put two Al 2p shifts a mean 0.15 eV (12%) off all-electron ΔSCF's in PySCF.", "In our tests on a few gas molecules, the frozen core of this PAW file for Si made Si 2p shifts about 10% larger than all-electron ΔSCF's in PySCF with bonds to F or Cl, and about 20% with bonds to O."], "lines": [{"line": "Al 2p", "atom": "Al1", "which": "the defect's own Al", "neighbours_in_r²SCAN": "5 O at 1.84 to 2.07 Å", "Bader_charge_in_r²SCAN_e": 2.49, "against": "the line of Al_Y(0) in the same crystal", "shift_eV": {"r²SCAN": 0.16, "HSE06": 0.15, "PBEsol": 0.14}, "agreement_between_methods": "The three methods agree on the sign. They span 0.02 eV, or 13% of their mean size.", "parts_in_r²SCAN_eV": {"initial_state": 0.22, "screening": -0.06}, "alignment_and_images_included_in_r²SCAN_eV": 0.2, "reference_sites_in_r²SCAN": [{"neighbours": "4 O at 1.85 to 1.89 Å", "Bader_charge_e": 2.48}]}, {"line": "Si 2p", "atom": "Si2", "which": "the defect's own Si", "neighbours_in_r²SCAN": "4 O at 1.66 to 1.69 Å", "Bader_charge_in_r²SCAN_e": 3.16, "against": "the line of Si_Y(+1) in the same crystal", "shift_eV": {"r²SCAN": -0.18, "HSE06": -0.19, "PBEsol": -0.17}, "agreement_between_methods": "The three methods agree on the sign. They span 0.02 eV, or 11% of their mean size.", "parts_in_r²SCAN_eV": {"initial_state": -0.2, "screening": 0.02}, "alignment_and_images_included_in_r²SCAN_eV": -0.05, "reference_sites_in_r²SCAN": [{"neighbours": "4 O at 1.69 Å", "Bader_charge_e": 3.16}]}, {"line": "O 1s", "atom": "O3", "which": "the O whose bonds the defect changes most, or one of several such, which is on or near a site of its own, 1.7 Å from the nearest part of the defect", "neighbours_in_r²SCAN": "1 Si at 1.66 Å and 2 Y at 2.42 to 2.47 Å", "Bader_charge_in_r²SCAN_e": -1.58, "against": "the line of O in the perfect crystal", "shift_eV": {"r²SCAN": 0.8, "HSE06": 0.79, "PBEsol": 0.7}, "agreement_between_methods": "The three methods agree on the sign. They span 0.10 eV, or 13% of their mean size.", "parts_in_r²SCAN_eV": {"initial_state": 0.42, "screening": 0.38}, "alignment_and_images_included_in_r²SCAN_eV": 0.18, "reference_sites_in_r²SCAN": [{"neighbours": "4 Y at 2.25 to 2.33 Å", "Bader_charge_e": -1.47}]}], "structure_in_r²SCAN": {"shape": "One Al lies 0.43 Å from a 6-fold site of Y, with 5 O at 1.84 to 2.07 Å. One Si lies 0.43 Å from a 6-fold site of Y, with 4 O at 1.66 to 1.69 Å. Those two atoms are 4.18 Å apart. The site of Y that holds Al is of kind 1 of 2, which has 6 O at 2.28 Å in the perfect crystal. The site of Y that holds Si is of kind 2 of 2, which has 6 O at 2.25 to 2.33 Å in the perfect crystal.", "largest_force_eV_per_Å": 0.03, "triplet_above_the_closed_shell_at_this_structure_and_k_point_eV": 4.46, "nearest_and_most_shifted_atoms": {"columns": "atom, x, y and z (Å from the defect's middle), Bader charge (e), and initial-state shift (eV; Al 2p, O 1s, Si 2p and Y 3d) from its own site in the perfect crystal, or for one of the defect's own atoms from its reference", "rows": ["Al1 -1.514 -0.164 1.433 +2.49 +0.22", "Si2 1.514 0.164 -1.432 +3.16 -0.20", "O3 0.834 1.315 -0.451 -1.58 +0.42", "O4 2.572 0.978 -2.460 -1.58 +0.96", "O5 0.608 -0.878 -2.402 -1.60 +0.79", "O6 2.485 -0.790 -0.431 -1.59 +1.03", "O7 -2.725 -1.263 2.272 -1.54 +0.25", "O8 -0.659 -1.331 0.279 -1.51 -0.40", "O9 -2.066 1.331 2.591 -1.53 +0.13", "O10 -2.393 0.892 0.014 -1.54 +0.18", "O11 -0.021 -0.778 2.724 -1.52 +0.07", "O12 -0.373 1.863 -2.956 -1.41 -0.35", "Y13 -1.228 -2.546 3.577 +2.20 +0.22", "Y14 -3.511 0.067 3.948 +2.20 +0.15", "Y15 -3.762 2.325 1.302 +2.20 +0.29", "Y16 1.241 -2.073 1.228 +2.21 +0.45", "Y17 -1.128 2.585 -1.071 +2.22 +0.47", "Y18 -1.201 -2.406 -1.566 +2.21 +0.46", "Y19 1.489 3.028 1.202 +2.21 +0.56", "Y20 1.496 -2.900 -4.015 +2.19 +0.63"]}, "references": {"Al_Y(0)": "One Al lies on a 6-fold site of Y, with 4 O at 1.85 to 1.89 Å. The site of Y that holds Al is of kind 2 of 2, which has 6 O at 2.25 to 2.33 Å in the perfect crystal.", "Si_Y(+1)": "One Si lies 0.36 Å from a 6-fold site of Y, with 4 O at 1.69 Å. The site of Y that holds Si is of kind 2 of 2, which has 6 O at 2.25 to 2.33 Å in the perfect crystal."}, "primitive_cell_Å": ["5.3045 5.3045 5.3045", "5.3045 -5.3045 -5.3045", "-5.3045 5.3045 -5.3045"], "supercell_matrix": [[-1, 1, 0], [0, -1, 1], [1, 2, 1]], "nearest_image_Å": 15}, "run_times": ["r²SCAN relaxation in VASP, with core levels and a triplet's single point, 3 runs (160 atoms): 1,263 to 1,952 s each on 16 vCPUs (Intel Xeon).", "r²SCAN relaxation of the perfect cell in VASP, with core levels and Bader charges (160 atoms): 566 s on 16 vCPUs (AMD EPYC).", "r²SCAN single point in VASP, and its Bader charges in critic2, 4 runs (160 atoms): 505 to 779 s each on 16 vCPUs (AMD EPYC, Intel Xeon).", "r²SCAN single points without a core hole and with each, in VASP, from a semilocal warm-up, 4 runs (160 atoms): 532 to 1,337 s each on 16 vCPUs (AMD EPYC, Intel Xeon).", "HSE06 single point without a core hole, in VASP, from a semilocal warm-up, 4 runs (160 atoms): 3,841 to 4,765 s each on 16 vCPUs (AMD EPYC, Intel Xeon).", "HSE06 single point with a core hole, in VASP, from a semilocal warm-up, 6 runs (160 atoms): 2,608 to 4,084 s each on 16 vCPUs (AMD EPYC, Intel Xeon).", "PBEsol single points without a core hole and with each, in VASP, from a semilocal warm-up, 4 runs (160 atoms): 437 to 940 s each on 16 vCPUs (AMD EPYC, Intel Xeon).", "PBEsol single point without a core hole, in VASP, from a semilocal warm-up (160 atoms): 256 s on 16 vCPUs (AMD EPYC)."]}